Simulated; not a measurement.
{"step": "Ir(CH2CHCHCH2)(Cp)* + O* → Ir(cyclo[CCHCHCHCH])(CH2CHCHCH2)* + OH*", "abbreviations": {"Cp": "cyclopentadienyl, C5H5"}, "face": "Ir(211)", "about": "Part of a network of reactions for the thermal atomic layer deposition of Ir on itself. The slab was cut from the crystal at rev-vdW-DF2's lattice (a = 3.859 Å), and is 8.5 Å thick, with its lowest 50% of atoms held. It has (111) terraces three atoms wide, between (100) steps. In rev-vdW-DF2's tests of this slab with Cl, CO and an adatom, a finer k-mesh than the energies' moved an energy of adsorption by up to 0.008 eV (0.4%), a wider cell (where the site was the same) by 0.009 eV (0.5%), and more held layers by 0.02 eV (1.2%), where the percentages are of those energies' mean size.", "method": "Plane-wave PAW DFT in our DFT code. rev-vdW-DF2 made the structures and vibrations, from starts that learned potentials proposed, and r²SCAN+rVV10, optB88-vdW and RPBE are single points on those structures. optB88-vdW is close kin to rev-vdW-DF2, so their agreement shows little, and RPBE has no dispersion, so it binds large fragments too weakly. A star marks what is adsorbed. Each fragment is alone in its cell on a clean face, where a film that grows is crowded and rough. Energies are electronic, with no zero-point energy unless they say so. The slab is Ir120, with its lowest 60 atoms held, in a cell of 1.82 nm² by 27.5 Å, with a dipole correction. Its k-mesh is 2×2 shifted for structures and 2×2 shifted for energies, which are extrapolated from a Gaussian smearing of 0.2 eV. Each energy had a search for lower electronic states. rev-vdW-DF2's also tested for a magnet, and the other methods have spin only where it found one. Wavenumbers are with the slab held still, so by the reduced mass the stretch of a bond to one of its atoms is too low, by up to about half where that atom is much the lighter. Reactants and products are each at their lowest found, and apart, from runs that aren't among those timed here. For a metal complex that any cycle doses, a whole silane, H2, O2, O3 and N2O, that is only among the forms in which it lands from the gas. Atoms count as bonded within 1.22 times the sum of their covalent radii plus 0.1 Å, and hollows of different stacking aren't told apart.", "search": "The learned potential PET-MAD began 18 scans and 40 guesses with the bonds half made, and refined the lowest, which it also tried at 24 other places. Another learned potential climbed from 32 copies of the lowest tops. A second search began from a low pose of Ir(CH2CHCHCH2)(Cp)* that DFT had relaxed. DFT tried 1 of the lowest paths, and a lower one may exist. Moves between sites and conformers are taken to be faster than the step. One calculator jumped between all these structures, which is the likely cause of any warning on its trajectory's energy.", "known_errors": ["Against 15 barriers of small molecules on Ru, Rh, Ir and NiAl, derived from measurements (three are those of functionals that match molecular beams, one of them RPBE), the mean absolute error was 0.41 eV (46% of the mean size) in rev-vdW-DF2, 0.50 (55%) in r²SCAN+rVV10, 0.35 (39%) in optB88-vdW and 0.16 (18%) in RPBE. On average rev-vdW-DF2 put the 7 from the gas 0.56 eV (77%) too low, the 5 splittings on the surface 0.29 eV (31%) too low and the 3 recombinations 0.28 eV (22%) too high. In rev-vdW-DF2, 29 differences between them of over 0.2 eV (0.87 on average) were 58% off, and 86% had the right sign. So rev-vdW-DF2 missed our pass mark (0.2 eV and 25%, with differences under 50% off and 85% right in sign). RPBE met it. Trends between faces are barely tested. No measured case had a halogen, a precursor or a large ligand, or was on Mo or a silicide.", "In all 26 whole reactions that were checked against tabulated enthalpies (of metal halides, carbonyls and RuO₄), all four methods put the way from the gaseous precursor to the film too far uphill, by a mean 1.6 to 1.9 eV a molecule (47% to 57% of the mean size). Their spread doesn't show this error, and how it's shared among the steps is unknown.", "A random 162 steps were searched again on PET-MAD alone, about three times as hard and from another seed. In rev-vdW-DF2 its top was over 0.1 eV lower (about 14% of a typical barrier) in 24, and that much higher in 11. Only 10 of the lower ones were converged saddles that lead to the products, and those were at most 0.5 eV lower.", "As a test of the program alone, VASP made r²SCAN+rVV10 single points on the same structures for 1099 steps of smaller fragments without spin. Its barriers differed from our DFT code's by a mean 0.004 eV (0.6% of their mean size), and by at most 0.03."], "outcome": "The top is a saddle that was converged on DFT's forces, with a negative curvature along its mode. DFT relaxations from its two sides gave the structures before and after it. Those could stop at 0.05 eV/Å, so either may be a shelf and no true minimum.", "top_above_the_reactants_eV": {"rev-vdW-DF2": 1.34, "r²SCAN+rVV10": 1.49, "optB88-vdW": 1.25, "RPBE": 1.07, "range": "0.42 eV, 33% of their mean size (0.24 eV without RPBE)"}, "reaction_energy_eV": {"rev-vdW-DF2": -1.57, "r²SCAN+rVV10": -1.7, "optB88-vdW": -1.53, "RPBE": -1.73, "range": "0.20 eV, 12% of their mean size (0.17 eV without RPBE)", "signs": "agree"}, "rates": {"about": "By transition-state theory, at kT/h over the highest in free energy of the top and the two sides, with no tunnelling, diffusion or count of equivalent paths. Where two fragments meet, a constant is per site, and is to be multiplied by both coverages. The adsorbate's atoms vibrate harmonically on a rigid slab, with imaginary modes and those under 50 cm⁻¹ raised to that, which understates the entropy of what is loosely bound.", "°C": [200, 300, 400], "forward": {"rev-vdW-DF2_zero_point_change_to_the_top_eV": -0.08, "rev-vdW-DF2_prefactor_over_the_top_at_300_°C_per_s": "8.5e+12", "log10_rate_constant_per_s": {"rev-vdW-DF2": [-0.5, 1.9, 3.6], "r²SCAN+rVV10": [-2.2, 0.5, 2.4], "optB88-vdW": [0.4, 2.6, 4.2], "RPBE": [2.3, 4.2, 5.5], "range": [4.5, 3.7, 3.1], "range_without_RPBE": [2.6, 2.1, 1.8]}}, "backward": {"rev-vdW-DF2_zero_point_change_to_the_top_eV": -0.09, "rev-vdW-DF2_prefactor_over_the_top_at_300_°C_per_s": "3.1e+12", "log10_rate_constant_per_s": {"rev-vdW-DF2": [-17.5, -12.3, -8.6], "r²SCAN+rVV10": [-20.6, -14.8, -10.8], "optB88-vdW": [-16.1, -11.2, -7.6], "RPBE": [-16.4, -11.4, -7.8], "range": [4.5, 3.6, 3.2], "range_without_RPBE": [4.5, 3.6, 3.2]}}}, "in_rev-vdW-DF2": {"apart": {"Ir(CH2CHCHCH2)(Cp)*": "Ir to 5 Ir; C to 1 Ir (×5)", "O*": "O to 2 Ir", "Ir(cyclo[CCHCHCHCH])(CH2CHCHCH2)*": "Ir to 5 Ir; C to 1 Ir (×8)", "OH*": "O to 2 Ir"}, "along_the_path": {"before": {"eV_against_the_top_on_the_structures_mesh": -0.9, "parting_C18–H19_Å": 1.08, "forming_H19–O22_Å": 2.27, "bonded": "Ir to 3 Ir; C to 1 Ir (×2); O to 2 Ir"}, "top": {"eV_against_the_top_on_the_structures_mesh": 0.0, "parting_C18–H19_Å": 1.35, "forming_H19–O22_Å": 1.25, "bonded": "Ir to 3 Ir; C to 1 Ir (×3); O to 2 Ir"}, "after": {"eV_against_the_top_on_the_structures_mesh": -0.56, "parting_C18–H19_Å": 2.35, "forming_H19–O22_Å": 0.98, "bonded": "Ir to 3 Ir; C to 1 Ir (×3); O to 2 Ir"}}, "at_the_top": {"bonds_to_the_slab_Å": {"Ir1–Ir(s)": [2.62, 2.62, 2.81], "C2–Ir(s)": [2.14], "C9–Ir(s)": [2.14], "C18–Ir(s)": [2.24], "O22–Ir(s)": [2.01, 2.01]}, "own_bonds_Å": {"Ir1–C5": 2.15, "C2–C5": 1.48, "Ir1–C7": 2.15, "C5–C7": 1.44, "C7–C9": 1.48, "Ir1–C12": 2.28, "Ir1–C14": 2.28, "C12–C14": 1.43, "Ir1–C16": 2.22, "C14–C16": 1.42, "Ir1–C18": 2.27, "C16–C18": 1.48, "C18–H19": 1.35, "Ir1–C20": 2.21, "C12–C20": 1.42, "C18–C20": 1.48, "H19–O22": 1.25}, "bader_charge_e": -0.56, "bader_charges_e": {"Ir1": 0.4, "C2": -0.11, "C5": -0.08, "C7": -0.08, "C9": -0.11, "C12": -0.08, "C14": -0.08, "C16": -0.09, "C18": -0.28, "C20": -0.09, "O22": -0.87}, "work_function_eV": {"clean": 5.53, "with_it": 4.54}, "d_band_centre_of_the_bonded_atoms_when_clean_eV": -1.98, "largest_move_of_a_slab_atom_Å": 0.17, "wavenumbers_cm-1": "1393i 68 81 94 118 136 159 170 179 195 254 276 300 327 361 396 436 452 509 513 546 549 588 667 669 728 778 796 811 829 857 879 889 897 921 947 1012 1020 1026 1031 1037 1047 1071 1080 1134 1155 1173 1196 1239 1325 1330 1372 1382 1383 1393 1401 2919 2922 3003 3005 3029 3043 3098 3099 3129 3142", "structure_Å": "Ir1 0.00 0.00 1.98; C2 2.12 1.99 1.81; H3 3.14 1.78 1.45; H4 2.03 3.05 2.09; C5 1.64 1.07 2.86; H6 1.32 1.52 3.81; C7 1.93 -0.33 2.87; H8 1.82 -0.87 3.81; C9 2.73 -0.99 1.81; H10 3.59 -0.40 1.46; H11 3.06 -2.00 2.09; C12 -1.60 0.40 3.56; H13 -1.47 1.08 4.40; C14 -1.31 -1.00 3.55; H15 -0.93 -1.58 4.39; C16 -1.60 -1.51 2.26; H17 -1.51 -2.55 1.95; C18 -2.15 -0.44 1.40; H19 -3.45 -0.70 1.15; C20 -2.06 0.76 2.26; H21 -2.38 1.76 1.96; O22 -4.67 -0.95 1.23; Ir(s) -1.13 -0.23 -0.59; Ir(s) 1.44 -1.16 0.11; Ir(s) 0.86 1.63 0.12; Ir(s) -5.16 -2.51 0.06; Ir(s) -5.74 0.29 0.07"}}, "notes": ["Whatever has over nine atoms other than H is in a wider cell than the rest. Each energy is taken against its own cell's clean slab."], "doubts": ["Some of these results are doubtful; see the notes after them."], "notes_on_the_results": {"doubts": ["Ir(cyclo[CCHCHCHCH])(CH2CHCHCH2)* has a ring that lies on the slab, and holds its Ir by only one carbon, so it's well on the way to splitting."]}, "run_times": ["a search for a fragment's poses with the learned potential PET-MAD (141 atoms): 1,799 s on 16 vCPUs (AMD EPYC).", "a search for a step's saddles with the learned potential PET-MAD, 2 runs (142 atoms): 1,519 to 4,518 s each on 16 vCPUs (Intel Xeon).", "rev-vdW-DF2 search for a saddle and its ends in our DFT code, with the learned potential PET-MAD choosing the steps, 2 runs (142 atoms): 1,512 to 5,100 s each on 16 vCPUs (AMD EPYC, Intel Xeon).", "rev-vdW-DF2 relaxation of a slab in our DFT code (120 atoms): 117 s on 16 vCPUs (AMD EPYC).", "rev-vdW-DF2 single point on a slab in our DFT code, with a search for lower electronic states, 3 runs (120 to 142 atoms): 104 to 699 s each on 16 vCPUs (AMD EPYC).", "r²SCAN+rVV10 single point on a slab in our DFT code, with a search for lower electronic states, 2 runs (120 to 142 atoms): 311 to 375 s each on 16 vCPUs (AMD EPYC).", "optB88-vdW single point on a slab in our DFT code, with a search for lower electronic states, 2 runs (120 to 142 atoms): 120 to 143 s each on 16 vCPUs (AMD EPYC).", "RPBE single point on a slab in our DFT code, with a search for lower electronic states, 2 runs (120 to 142 atoms): 76 to 88 s each on 16 vCPUs (AMD EPYC).", "searches for saddles and their ends with a learned potential, and not DFT (142 atoms): 23 s on one shared H100.", "rev-vdW-DF2 force constants of an adsorbate by finite differences in our DFT code, 4 runs (142 atoms): 1,724 to 6,801 s each on 16 vCPUs (AMD EPYC, Intel Xeon)."]}